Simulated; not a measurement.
{"molecule": "Al(O2CH)2", "what": "The cross section and rate for the ionisation of bis(formato)aluminium by electrons, with its polarisability, in the gas", "formula": "C2H2AlO4", "ligands": {"O2CH": "formato"}, "about": "Each species is calculated as one molecule in vacuum, in its lowest form found. Molecules are chosen to fill series, and some have never been made.", "series": ["The ions of M(O2CH)2, in the gas", "The ions of AlX2, in the gas", "The ions of AlMe₂₋ₙ(O2CH)ₙ, in the gas", "The ions of Al(O2CH)ₙ, in the gas"], "method": {"structure": "The lowest form found of the neutral, a doublet, from starts that the learned potential OrbMol-v2 proposed. It was relaxed in ωB97X-D3(BJ), in PySCF.", "cross_section": "The binary-encounter-Bethe (BEB) model of Kim and Rudd (Phys. Rev. A 50, 3954), a formula with no fitted constant, on the binding and kinetic energies of Hartree–Fock orbitals from PySCF 2.15.1. Those are in def2-TZVP. The level with the largest share (96%) of the orbital that ωB97X-D3(BJ)'s ion lacks is moved to ωB97M-V's vertical ionisation energy, as is any that lies above that, and the others keep Hartree–Fock's energies, which are often too deep. The rates depend strongly on those levels, so they're rougher than the peak. It's the total over all the ions that a collision gives, but leaves out excitation followed by autoionisation. Orbitals of like energies are listed together. Atoms beyond Ne have that basis uncontracted, and SBKJC core potentials, after Huo and Kim (Chem. Phys. Lett. 319, 576). Ionisation from those cores is left out.", "on_G₀W₀'s_levels": "The same sum, on ωB97X-D3(BJ)'s orbitals in that basis, with their binding energies from PySCF's G₀W₀ (density-fitted, by analytic continuation), and with no level moved. Each estimates a band of the photoelectron spectrum, without spin–orbit coupling, though beyond about 20 eV a real band often breaks up into satellites. Levels that DFT puts deeper than 40 eV only keep DFT's energies, and are marked so. A level's make-up is Löwdin's, in the free atoms' orbitals. Each spin has levels of its own, which only roughly stand for the ion's multiplets.", "dipole_and_polarisability": "ωB97M-V without its VV10 term, in PySCF, with all electrons in x2c-TZVPPall and diffuse functions. The polarisability is the electronic part alone, from the dipole in small static fields."}, "checks_against_measurements": ["On 13 measured peak cross sections of main-group molecules (etchants, CO2 and halides of Si, Ga, Ge and Sn), BEB on Hartree–Fock's levels is off by a mean of 1.54 Å² (20.6%), and it misses the limits that were set beforehand (20% in values, 50% in their differences, and 85% of those with the right sign). Its mean signed error is -9.8%, and its largest is 3.71 Å². Its differences between related molecules are 38% off, and 10 of the 11 that are clearly not zero have the right sign. On those 13, BEB on G₀W₀'s levels is off by 22.7%, and misses the limits too. On 7 more (alcohols, oxides of nitrogen and C2H2), which are too few to judge, the two are off by 12.5% and 20.6%, or 16.1% and 19.5% with a rough value for SiMe4.", "The rates, and the cross sections away from the peak, aren't checked.", "On 240 measured photoelectron bands up to 20 eV, of 50 small closed-shell molecules with no metal (matched in order), G₀W₀ is off by a mean of 0.24 eV (1.6%) and at most 1.0 eV, which passes the limit of 3% that was set beforehand. On 58 measured first bands of closed shells, many with heavy atoms, G₀W₀ is off by a mean of 0.15 eV (1.3%) and at most 0.5 eV, which passes the limit of 3% that was set beforehand. Radicals' aren't checked.", "On 16 measured polarisabilities (of hydrides, halides, three metallocenes and OsO4), ωB97M-V is off by a mean of 0.31 Å³ (3.6%), which passes the limit of 6% that was set beforehand, as do its trends. It had no case like this one, so this counts as unchecked."], "vertical_ionisation_energy_eV": {"ωB97M-V": 7.47, "PBE0-D3(BJ)": 7.73, "r²SCAN-D4": 7.75, "B2GP-PLYP-D3(BJ)": 7.63, "CCSD(T)": 7.62}, "Hartree–Fock_orbitals_[binding_eV,kinetic_eV,electrons]": [[8.2, 18.0, 1, "moved to the ionisation energy"], [13.5, 61.7, 4], [14.0, 64.8, 3], [14.4, 61.4, 3], [15.7, 47.2, 1], [16.1, 44.1, 1], [17.5, 48.0, 2], [17.9, 47.5, 2], [18.7, 61.0, 2], [19.3, 58.5, 2], [20.2, 57.7, 4], [23.4, 48.3, 2], [23.9, 45.9, 2], [37.0, 77.6, 4], [40.5, 66.8, 4], [310.6, 436.1, 4], [560.3, 794.4, 8]], "BEB_cross_section_Å²": {"8 eV": 0.0985, "10 eV": 0.475, "12 eV": 0.795, "15 eV": 1.37, "20 eV": 3.03, "30 eV": 6.33, "50 eV": 9.54, "70 eV": 10.6, "100 eV": 10.8, "200 eV": 9.22, "500 eV": 5.73, "1000 eV": 3.56}, "its_peak": {"eV": 90, "Å²": 10.9}, "BEB_rate_coefficient_for_Maxwellian_electrons_m³_per_s": {"kT = 2 eV": {"value": 4.8e-16, "with_the_methods'_highest_and_lowest_ionisation_energies": [4e-16, 4.8e-16]}, "kT = 3 eV": {"value": 2.6e-15, "with_the_methods'_highest_and_lowest_ionisation_energies": [2.3e-15, 2.6e-15]}, "kT = 5 eV": {"value": 1.3e-14, "with_the_methods'_highest_and_lowest_ionisation_energies": [1.2e-14, 1.3e-14]}, "kT = 10 eV": {"value": 6.6e-14, "with_the_methods'_highest_and_lowest_ionisation_energies": [6.4e-14, 6.6e-14]}}, "on_G₀W₀'s_levels": {"G₀W₀_levels_[binding_eV,kinetic_eV,electrons,make-up]": [[7.9, 20.5, 1, "40% Al 3s, 39% Al 3p"], [12.4, 65.9, 6, "99% O 2p"], [12.6, 66.6, 2, "96% O 2p"], [13.1, 58.5, 2, "74% O 2p"], [14.6, 46.9, 1, "55% O 2p"], [14.9, 44.4, 1, "51% O 2p, 20% Al 3s"], [16.1, 48.0, 2, "61% O 2p, 35% C 2p"], [16.5, 55.4, 2, "67% O 2p, 24% C 2p"], [16.9, 54.5, 2, "67% O 2p, 20% C 2p"], [17.4, 59.7, 2, "69% O 2p"], [17.9, 60.3, 4, "60% O 2p"], [21.2, 46.7, 2, "25% C 2p, 21% C 2s"], [21.6, 44.3, 2, "27% O 2p, 22% C 2p"], [31.3, 79.0, 4, "68% O 2s, 26% C 2p"], [34.7, 67.1, 4, "52% O 2s, 23% C 2s"], [284.0, 435.5, 4, "99% C 1s", "DFT's"], [523.8, 793.8, 8, "100% O 1s", "DFT's"]], "BEB_cross_section_Å²": {"8 eV": 0.0163, "10 eV": 0.325, "12 eV": 0.603, "15 eV": 1.55, "20 eV": 3.74, "30 eV": 7.52, "50 eV": 11.1, "70 eV": 12.3, "100 eV": 12.4, "200 eV": 10.4, "500 eV": 6.44, "1000 eV": 3.98}, "its_peak": {"eV": 88, "Å²": 12.5}, "BEB_rate_coefficient_for_Maxwellian_electrons_m³_per_s": {"kT = 2 eV": 3.9e-16, "kT = 3 eV": 2.5e-15, "kT = 5 eV": 1.5e-14, "kT = 10 eV": 7.7e-14}, "agreement": "Its first level, at 7.89 eV, is 6% above ωB97M-V's vertical ionisation energy. Its peak is 15% above that on Hartree–Fock's levels, and its rate at kT = 3 eV is 3% below theirs."}, "in_ωB97M-V": {"dipole_moment_D": 1.35, "mean_polarisability_Å³": 9.61}, "atoms_in_ωB97X-D3(BJ)_Å": "Al 0.000 0.000 0.000; O -0.726 1.143 -1.344; C 0.230 0.817 -2.120; O 1.070 -0.015 -1.699; H 0.310 1.262 -3.117; O -1.737 -0.260 0.975; C -1.706 -1.427 0.515; O -0.731 -1.746 -0.239; H -2.484 -2.160 0.753", "run_times": ["ωB97X-D3(BJ) relaxations of a neutral species, with its vibrations, and its single points in four functionals and with spin–orbit coupling, and its ions at that structure, its Hartree–Fock orbitals and its dipole in small fields, in PySCF (9 atoms): 1,167 s on 8 vCPUs (AMD EPYC).", "ωB97X-D3(BJ) single points of a neutral and its cation, with the neutral's Hartree–Fock orbitals and G0W0 levels, in PySCF (9 atoms): 115 s on 4 vCPUs (Intel Xeon)."]}